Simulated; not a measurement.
{"formula": "NaMgPSO3·9H2O", "space_group": "P2_1", "property": "Bader charges", "method": {"name": "r²SCAN+rVV10, with Bader's analysis of the density", "program": "our DFT code", "known_error": "In our tests on over 100 crystals, our DFT code's and VASP's mean charges of an element differed by 0.01 e in the median, and by about 0.3 e at most, in perchlorates, where our DFT code's match a calculation with all the electrons."}, "notes": ["Sites are numbered by element in the order of the structure's list, and are given only where an element's atoms differ by 0.05 e or more.", "A Bader charge is not an oxidation state: in a salt it's usually smaller, and in an alloy it also counts how the atoms share the space.", "Our own script averages the atoms' charges, and gives any maximum of the density on a bond between two like atoms of a non-metal or metalloid to those atoms.", "The remaining notes are on the crystal's structure and ground state.", "The gap in r²SCAN+rVV10 is typically 20 to 30% too narrow, by our tests."], "structure": {"cell": {"a": 6.226, "b": 12.155, "c": 8.657, "beta": 110.64}, "sites": [["Na", "2a", 0.0459, -0.0001, 0.1115], ["Mg", "2a", 0.3638, 0.5607, 0.7356], ["H", "2a", 0.0112, 0.779, 0.1752], ["H", "2a", 0.0078, 0.0339, 0.7625], ["H", "2a", 0.043, 0.9868, 0.4749], ["H", "2a", 0.0653, 0.708, 0.7942], ["H", "2a", 0.0761, 0.3831, 0.6337], ["H", "2a", 0.1262, 0.6888, 0.4689], ["H", "2a", 0.1385, 0.3655, 0.2461], ["H", "2a", 0.2208, 0.7846, 0.1184], ["H", "2a", 0.2464, 0.5347, 0.2412], ["H", "2a", 0.2609, 0.2882, 0.4028], ["H", "2a", 0.283, 0.6832, 0.952], ["H", "2a", 0.2807, 0.2062, 0.1791], ["H", "2a", 0.3625, 0.1827, 0.0306], ["H", "2a", 0.3846, 0.6928, 0.4875], ["H", "2a", 0.4106, 0.9958, 0.4554], ["H", "2a", 0.4503, 0.3741, 0.9297], ["H", "2a", 0.458, 0.8895, 0.3692], ["H", "2a", 0.4976, 0.9771, 0.9496], ["P", "2a", 0.346, 0.2075, 0.7115], ["O", "2a", 0.0742, 0.4649, 0.6298], ["O", "2a", 0.0651, 0.8114, 0.0918], ["O", "2a", 0.0935, 0.5049, 0.1833], ["O", "2a", 0.0983, 0.248, 0.6672], ["O", "2a", 0.1644, 0.2889, 0.2848], ["O", "2a", 0.1785, 0.6503, 0.8494], ["O", "2a", 0.2777, 0.6571, 0.5338], ["O", "2a", 0.3403, 0.1472, 0.126], ["O", "2a", 0.4237, 0.454, 0.9358], ["O", "2a", 0.4215, 0.9693, 0.3513], ["O", "2a", 0.4549, 0.2604, 0.5952], ["O", "2a", 0.4869, 0.2391, 0.8918], ["S", "2a", 0.3486, 0.0387, 0.6908]], "relaxed_in": "r²SCAN+rVV10", "starting_structure": "a calculated one from the Materials Cloud three-dimensional crystals database, as copied in the data set Massive Atomic Diversity"}, "values": {"mean_charges_e": {"Na": 0.9, "Mg": 1.78, "H": 0.63, "P": 3.42, "O": -1.36, "S": -1.06}, "charges_of_unlike_sites_e": {"H1": 0.62, "H2": 0.6, "H3": 0.6, "H4": 0.65, "H5": 0.65, "H6": 0.65, "H7": 0.64, "H8": 0.6, "H9": 0.6, "H10": 0.64, "H11": 0.64, "H12": 0.65, "H13": 0.63, "H14": 0.65, "H15": 0.6, "H16": 0.64, "H17": 0.65, "H18": 0.6, "O1": -1.32, "O2": -1.26, "O3": -1.23, "O4": -1.53, "O5": -1.28, "O6": -1.34, "O7": -1.36, "O8": -1.33, "O9": -1.31, "O10": -1.32, "O11": -1.53, "O12": -1.53}, "mean_basin_volumes_Å3": {"Na": 8.8, "Mg": 4.6, "H": 1.8, "P": 4.3, "O": 17.9, "S": 32.2}}, "ground_state": {"method": "r²SCAN+rVV10", "program": "our DFT code", "energy_above_hull_meV_per_atom": 3, "magnetic_order": "none"}, "notes_on_the_results": {"notes": ["The basins leave out 3% of the cell, where the density is under 0.001 electrons per bohr³."]}, "run_times": {"this_property": ["Our DFT code, r²SCAN+rVV10 single point with Bader charges (68 atoms, 81 k-points): 50 s on 16 vCPUs (AMD EPYC)."]}}